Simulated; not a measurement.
{"formula": "LaBiOSe2", "space_group": "P4/nmm", "property": "effective masses", "method": {"name": "HSE06 with spin–orbit coupling and without phonons, as the bare bands' conductivity masses, averaged over each edge's carriers at 300 K", "program": "dft"}, "notes": ["Coordinates of k are in the reciprocal axes of the conventional cell.", "The remaining notes are on the crystal's structure and ground state.", "The ground state's two gaps alone don't show whether spin–orbit coupling has inverted the bands.", "Without spin–orbit coupling, the gap in r²SCAN+rVV10 of a compound of Pb, Bi or Po can be far wider than the real one, as it is in PbTe and Bi₂Te₃.", "With spin–orbit coupling a gap in r²SCAN+rVV10 is usually too narrow, unless the bands are inverted, so it needn't be nearer the real one than the gap without."], "caution": "Some of these results are doubtful; see the notes after them.", "structure": {"origin_choice": 2, "cell": {"a": 4.122, "c": 14.644}, "sites": [["La", "2c", 0.25, 0.25, 0.0829], ["Bi", "2c", 0.25, 0.25, 0.6328], ["O", "2a", 0.75, 0.25, 0], ["Se", "2c", 0.25, 0.25, 0.3978], ["Se", "2c", 0.25, 0.25, 0.8121]], "relaxed_in": "r²SCAN+rVV10", "starting_structure": "a calculated one from the Materials Project"}, "values": {"electron_mass_mₑ": 0.14, "electron_mass_in_the_lightest_direction_mₑ": 0.092, "electron_mass_in_the_heaviest_direction_mₑ": "over 50", "electron_density_of_states_mass_mₑ": 0.88, "effective_density_of_conduction_states_at_300_K_per_cm3": 2.1e+19, "hole_mass_mₑ": 0.25, "hole_mass_in_the_lightest_direction_mₑ": 0.17, "hole_mass_in_the_heaviest_direction_mₑ": "over 50", "hole_density_of_states_mass_mₑ": 1.5, "effective_density_of_valence_states_at_300_K_per_cm3": 4.4e+19}, "ground_state": {"method": "r²SCAN+rVV10", "program": "dft", "energy_above_hull_meV_per_atom": 0, "magnetic_order": "none"}, "notes_on_the_results": {"notes": ["Electrons at 300 K, from the DFT code's levels in HSE06, with spin–orbit coupling. The sums are on a k-mesh of 20,736 points, which is filled where there are carriers. HSE06's levels were found at 35 distinct points, and give a gap of 0.43 eV. The electrons lie in valleys near k = (0.47, 0, 0).", "Over all their valleys, the conductivity mass is 0.092 mₑ in the ab plane and 97 along c, with a harmonic mean of 0.14. The density-of-states mass is 0.88 mₑ, and so the complexity factor is 16.1, which is that mass over the conductivity mass's harmonic mean in all three directions, both unrounded, to the power 3/2. Somewhere among the calculated states within 0.1 eV of the edge, the band meets the next.", "A mass over 50 mₑ is only rough.", "The least direct gap is only 0.43 eV. Light masses often go nearly as that gap, and then share HSE06's error in it. Their mean at 300 K can be well above the mass at the edge itself.", "Holes at 300 K, from the DFT code's levels in HSE06, with spin–orbit coupling. The sums are on a k-mesh of 11,616 points, which is filled where there are carriers. HSE06's levels were found at 38 distinct points, and give a gap of 0.43 eV. The holes lie in valleys near k = (0.47, 0, 0). Another maximum is 0.36 eV further from the gap, in valleys near k = (0.22, 0.22, 0).", "Over all their valleys, the conductivity mass is 0.17 mₑ in the ab plane and 110 along c, with a harmonic mean of 0.25. The density-of-states mass is 1.45 mₑ, and so the complexity factor is 14.1, which is that mass over the conductivity mass's harmonic mean in all three directions, both unrounded, to the power 3/2. Somewhere among the calculated states within 0.1 eV of the edge, the band meets the next.", "The sums are corrected by the error that their k-mesh leaves in r²SCAN, which changes the mean mass by 21%."], "on_the_method": {"known_error": "We have no test on so narrow a gap, and in our tests on 15 crystals without moments and with gaps over 1 eV, HSE06's electron masses were typically 10% from the measured ones, while holes' are less sure."}}, "run_times": {"this_property": ["HSE06 single point with band energies (10 atoms, 98 k-points, bands at 2 k-points): 2.3 min on 16 vCPUs (AMD EPYC).", "r²SCAN single point with band energies, 2 runs (10 atoms, 36 k-points, bands at 32 k-points): 7 to 8 s each on 4 vCPUs (AMD EPYC).", "r²SCAN+SOC single point with band energies, 19 runs (10 atoms, 36 k-points): from 10 s (bands at 5 k-points) to 53 s (bands at 32 k-points) on 32 vCPUs (AMD EPYC), summing to 8.3 min.", "HSE06+SOC single point with band energies, 11 runs (10 atoms, 36 k-points): from 5.3 min (bands at 1 k-point) to 17 min (bands at 10 k-points) on 32 vCPUs (AMD EPYC), summing to 82 min.", "Together these used 49 vCPU-hours."]}}